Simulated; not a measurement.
{"formula": "Si", "space_group": "Fd-3m", "property": "point defect", "of": {"defect": "As on Si's site"}, "method": {"name": "HSE06 supercell at one k-point, with the atoms relaxed from where r²SCAN left them after a search in PBEsol, and corrected for its size, with r²SCAN's changes of energy in a larger supercell of 128 atoms", "program": "VASP 6.6.1, with our DFT code for the band gap and the permittivities, and pydefect 0.10.1 for the correction", "known_error": "Twenty donors' levels were 0.13 eV from measured ones on average, but the eight deeper than 0.1 eV were 0.3 off and the worst 1.2; those tests had no larger supercell and no relaxation in the hybrid."}, "notes": ["Charges from +1 to −1 were calculated, in a supercell of 54 atoms whose images lie 11.5 Å apart. There, at one mean-value k-point, away from Γ, VASP relaxed eight defect structures with PBEsol, and then, with r²SCAN, the best at each charge that the defect held. A relaxation stops, often at its first step in the second functional, once it is predicted to gain under 4 meV more in the first or 8 meV in the second, and that gain is counted. One that runs out of steps may have up to 50 meV left. The size correction (after Kumagai and Oba) uses a static permittivity of 11.7.", "A DX centre isn't ruled out, since the search has missed that deep state of charge −1 in other such donors. Only the nearest neighbours are listed, so longer bonds may be left out.", "A shallow level's depth isn't the hybrid's own, since the model takes its mass and permittivity from the study in r²SCAN."], "values": {"host_band_gap_eV": 1.15, "stable_charges": [1, 0], "further_charges_may_be_stable": true, "transition_levels": [{"charges": "+1/0", "above_valence_band_eV": 1.12, "below_conduction_band_eV": 0.03, "kind": "shallow donor"}]}, "measured": ["Measured on Si (Fd-3m): defect level below the conduction band 0.054 eV (for As, shallow donor).", "Measured on Si (Fd-3m): defect level below the conduction band 0.054 eV (for As, donor, shallow).", "Measured on Si (Fd-3m): defect level below the conduction band 0.05 eV (for As, 298 K, donor).", "Measured on Si (diamond, Fd-3m): defect level below the conduction band 0.054 eV (for As, donor).", "Measured on Si (Fd-3m): defect level below the conduction band 53.7 meV (for As, donor, substitutional).", "Measured on Si (Fd-3m): defect level below the conduction band 53.51 meV (for As, donor, neutral, ground state)."], "structure": {"origin_choice": 2, "cell": {"a": 5.444}, "sites": [["Si", "8a", 0.125, 0.125, 0.125]], "relaxed_in": "r²SCAN", "starting_structure": "a measured one from the Crystallography Open Database"}, "ground_state": {"method": "r²SCAN", "program": "our DFT code", "energy_above_hull_meV_per_atom": 0, "magnetic_order": "none"}, "notes_on_the_results": {"notes": ["VASP then relaxed the perfect cell and three of the defect's structures in HSE06, on the same lattice. The perfect cell's atoms hardly moved. The valence-band top is the perfect cell's highest level, moved by r²SCAN's step from its k-point to the true top, and the gap of 1.1 eV is HSE06's by our DFT code.", "With r²SCAN, VASP also relaxed the states that are stable or nearly so in a larger supercell, of 128 atoms whose images lie 15.4 Å apart, and corrected them likewise. That changed their energies by 0.00 eV at +1 and −0.05 eV at 0. HSE06 wasn't run in that cell, and its energies at those charges are given the same changes.", "As the Fermi level rises through the gap, the defect's charge goes from +1 to 0. (+1/0) is shallow: no deeper state of its electron was found, and a hydrogen-like model with a calculated band mass of 0.28 free-electron masses binds it by roughly 0.028 eV. No negative state was found to be stable in the gap (though the crossing (+1/−1) lies only 0.28 eV inside the conduction band).", "Counting from the valence-band top, the study from r²SCAN's energies, in the same gap, has (+1/0) shallow, about 0.028 eV from the conduction-band bottom by a hydrogen-like model.", "At a charge of +1, it has 4 Si at 2.43 Å, where Si had 4 Si at 2.36 Å.", "The defect's own relaxation in HSE06 gained 0.00 eV at +1, 0.00 eV at 0 and 0.00 eV at −1.", "The remaining notes are on the crystal's structure and ground state.", "At its size, the gap in r²SCAN is typically 20 to 40% too narrow, by our tests, and can be under half the real one."]}, "run_times": {"this_property": ["Our DFT code, r²SCAN single point (2 atoms, 6×6×6 k-mesh): 5 s on 4 vCPUs (Intel Xeon).", "Our DFT code, HSE06 single point with band energies (2 atoms, 7×7×7 k-mesh, bands at 3 k-points): 4 s on 16 vCPUs (Intel Xeon).", "Our DFT code, r²SCAN single point with band energies (2 atoms, 432 k-points, bands at 4 k-points): 5 s on 4 vCPUs (Intel Xeon).", "Our DFT code, r²SCAN DFPT Γ-point phonons, permittivity and Born charges with their ground state (2 atoms, 7×7×7 k-mesh, 12×12×12 k-mesh for the density and further k-points of its own for the field's response): 14 s on 4 vCPUs (Intel Xeon).", "pydefect, finite-size charge corrections, 11 runs: 3 to 4 s each on 4 vCPUs (Intel Xeon), summing to 35 s.", "Its runs, timed or not, include those on the perfect crystal, and the semilocal search for the defect's structures."]}}